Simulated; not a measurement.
{"formula": "Ni5CrO4(BO3)2", "space_group": "Pmc2_1", "property": "plasma frequency and Fermi velocity", "method": {"name": "r²SCAN+U (U = 2.4 eV on Ni and 1 eV on Cr)", "program": "The DFT code and BoltzTraP2 26.3.1", "known_error": "In our tests on 28 metals, its plasma frequencies missed the measured ones by 13% in the median and were mostly too high, most of all in the magnets Fe and FeSn, at 1.7 and 2.6 times the measured."}, "notes": ["BoltzTraP2 interpolated the bands from 308 irreducible k-points. The sums over the Fermi surface are at 300 K, without spin–orbit coupling. The plasma frequency is Drude's, unscreened. All electrons are taken to have one mean free path λ, which isn't calculated. Correlations that make electrons heavier are left out.", "These figures depend on the U, and this method can leave a real Mott insulator metallic.", "These are the figures of the magnetic order that is given, and can change much with that order.", "The remaining notes are on the crystal's structure and ground state.", "r²SCAN+U can choose the wrong magnetic order, or give one to a crystal that really has none."], "caution": "Some of these results are doubtful; see the notes after them.", "structure": {"cell": {"a": 2.969, "b": 9.145, "c": 12.184}, "sites": [["Ni", "2a", 0, 0.2468, 0], ["Ni", "2a", 0, 0.2471, 0.4392], ["Ni", "2a", 0, 0.2476, 0.7182], ["Ni", "2b", 0.5, 0.0101, 0.833], ["Ni", "2b", 0.5, 0.2461, 0.2189], ["Cr", "2b", 0.5, 0.4922, 0.6055], ["B", "2b", 0.5, 0.0258, 0.5796], ["B", "2b", 0.5, 0.4795, 0.8575], ["O", "2a", 0, 0.1284, 0.2982], ["O", "2a", 0, 0.1399, 0.8617], ["O", "2a", 0, 0.3618, 0.5759], ["O", "2a", 0, 0.3641, 0.1418], ["O", "2b", 0.5, 0.1, 0.4821], ["O", "2b", 0.5, 0.1017, 0.6769], ["O", "2b", 0.5, 0.1255, 0.0784], ["O", "2b", 0.5, 0.3708, 0.3588], ["O", "2b", 0.5, 0.4038, 0.9563], ["O", "2b", 0.5, 0.4031, 0.7595]], "relaxed_in": "r²SCAN+U (U = 2.4 eV on Ni and 1 eV on Cr)", "starting_structure": "a guess, made by putting other elements into another crystal's structure, and relaxing or resizing it with learned potentials"}, "values": {"plasma_frequency_eV": 0.28, "rms_fermi_velocity_1e5_m_per_s": 1.03, "resistivity_times_mean_free_path_1e-16_ohm_m2": 701, "lowest_plasma_frequency_eV": 0.23, "highest_plasma_frequency_eV": 0.34, "resistivity_times_mean_free_path_along_best_axis_1e-16_ohm_m2": 515, "resistivity_times_mean_free_path_along_worst_axis_1e-16_ohm_m2": 914, "spin_polarisation_of_current_percent": 100}, "ground_state": {"method": "r²SCAN+U", "program": "dft", "energy_above_hull_meV_per_atom": 0, "magnetic_order": "ferrimagnetic", "kind_of_order_is_decided_in_this_method": false}, "notes_on_the_results": {"notes": ["The plasma frequency is 0.34 eV along a, 0.25 along c and 0.23 along b, with a root mean square of 0.28.", "The resistivity times λ is 515 × 10⁻¹⁶ Ω m² along a, 804 along c and 914 along b, with a harmonic mean of 701.", "The mean plasma frequency is 0.28 eV for the majority spin and 0.00 eV for the minority spin, which add in squares. In these sums the two spins have 0.03 and 0.00 states per eV and atom. With one relaxation time, the current's spin polarisation is 100%, in favour of the majority spin.", "In this method it has few carriers, whose number rests on a slight overlap of the bands, so these figures are only rough.", "The remaining notes are on the crystal's structure and ground state.", "The magnetic order is undecided, since the lowest states are too close to rank with confidence.", "The gap depends on the order: in r²SCAN+U and on the same k-points, another state, with opposed spins and no net moment, has a gap of 0.32 eV.", "The crystal comes out as a metal with its U, which suits insulators: a U favours moments, and an order of charges or orbitals that would open a gap can be missed."]}, "run_times": {"this_property": ["r²SCAN+U single point with band energies, 8 runs (36 atoms, 264 k-points, spin-polarised): from 2.0 min (bands at 50 k-points) to 3.7 min (bands at 160 k-points) on 16 vCPUs (AMD EPYC), summing to 22 min.", "BoltzTraP2, band interpolation and Boltzmann transport, 3 runs (36 atoms, 9 bands): from 3 s (50 irreducible k-points) to 3 s (308 irreducible k-points) on 4 vCPUs (Intel Xeon), summing to 9 s.", "Together these used 5.8 vCPU-hours."]}}